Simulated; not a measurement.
{"formula": "BaSr2O3", "space_group": "Immm", "property": "point defect", "of": {"defect": "interstitial O"}, "method": {"name": "r²SCAN supercell at one k-point, searched from several starting structures in PBEsol, corrected for its size, and set against HSE06's band edges", "program": "VASP 6.6.1, with our DFT code for the band edges and the permittivity, and pydefect 0.10.1 for the correction"}, "notes": ["Charges from 0 to −2 were calculated, in a supercell of 54 atoms whose images lie 11.2 Å apart. There, at one mean-value k-point, away from Γ, VASP relaxed nine defect structures with PBEsol, and then, with r²SCAN, the best at each charge that the defect held. A relaxation stops, often at its first step in the second functional, once it is predicted to gain under 4 meV more in the first or 8 meV in the second, and that gain is counted. One that runs out of steps may have up to 50 meV left. The size correction (after Kumagai and Oba) uses a static permittivity of 24 to 33 by axis.", "The remaining notes are on the crystal's structure and ground state.", "The gap in r²SCAN is typically 20 to 30% too narrow, by our tests."], "caution": "Some of these results are doubtful; see the notes after them.", "values": {"host_band_gap_eV": 3.92, "stable_charges": [0, -2], "further_charges_may_be_stable": true, "transition_levels": [{"charges": "0/-2", "above_valence_band_eV": 2.33, "below_conduction_band_eV": 1.6}], "formation_energy_with_fermi_level_at_valence_band_top_eV": {"0": 1.09, "-1": 3.48, "-2": 5.74}, "formation_energy_with_fermi_level_in_mid_gap_eV": 1.09, "growth_for_these_energies": {"favours_the_defect": "most", "chemical_potentials_from_elements_at_0_K_eV": {"O": -1.1}, "in_equilibrium_with": ["the phases into which the crystal would decompose, in its place", "O₂ gas at 1000 K and 1 bar"]}, "opposite_growth": {"chemical_potentials_from_elements_at_0_K_eV": {"O": -5.46}, "in_equilibrium_with": ["the phases into which the crystal would decompose, in its place", "solid BaO from the Materials Project", "solid Ba₂O from our own calculations"], "adds_to_formation_energy_eV": 4.36}, "capture_of_a_carrier": {"charge_before": -2, "captures": "hole", "zero_phonon_line_eV": 2.26, "relaxation_energy_eV": 1.22, "mean_phonon_energy_meV": 30, "huang_rhys_factor": 40.0, "classical_barrier_to_nonradiative_capture_eV": 0.22, "emission_peak_if_radiative_eV": 1.04, "emission_width_at_300_K_eV": 0.62}}, "structure": {"cell": {"a": 3.726, "b": 5.301, "c": 11.267}, "sites": [["Ba", "2a", 0, 0, 0], ["Sr", "4i", 0, 0, 0.3316], ["O", "2d", 0.5, 0, 0.5], ["O", "4j", 0.5, 0, 0.1783]], "relaxed_in": "r²SCAN", "starting_structure": "a calculated one from the Alexandria database"}, "ground_state": {"method": "r²SCAN", "program": "our DFT code", "energy_above_hull_meV_per_atom": 25, "magnetic_order": "none"}, "notes_on_the_results": {"notes": ["Aligned by the mean electrostatic potential, HSE06's valence-band top lies 0.75 eV below r²SCAN's, and its conduction-band bottom 0.34 eV above r²SCAN's, whose gap is 2.84 eV with the supercell's settings. Unless it is said below, a deep level stays put while those edges move, so its depth changes by that edge's shift.", "The level (0/−2) takes more than one electron at once, but there the charge −1 lies 0.07 eV higher, so near that a negative U isn't shown.", "At a charge of −2, it has 2 Sr at 2.24 Å, 2 Ba at 2.43 Å and 2 O at 2.71 Å. At a charge of 0, it has 1 O at 1.49 Å, and one O atom has moved 0.7 Å away from it.", "These energies put the crystal 25 meV per atom above its competing phases of other formulas, which is within the functional's error, so it is taken as level with them, which narrows the chemical potentials' range or fixes them. From its element at 0 K, whatever else that would form, it costs 1.10 eV less.", "At a charge of −2 the defect can capture a hole from the valence-band top, which frees 2.26 eV. The atoms then move, by 5.0 amu^½ Å in mass-weighted distance, and give 1.22 eV to phonons, so the emission peaks at 1.04 eV. Of that relaxation, 0.45 eV is the correction for the cell's size, mostly for the ions' polarisation beyond it. The motion and its forces are only those within the cell. By the forces that set off that motion, the phonons' mean energy is 30 meV, and so the Huang–Rhys factor is 40. That makes the band 0.45 eV wide at half its height in the cold, and 0.62 eV at 300 K. The two states' parabolas cross 0.22 eV up, which is the classical barrier to capture without light. Any error in HSE06's gap passes into these energies. This capture is at the level (−1/−2), 2.26 eV above the valence-band top and 1.67 eV below the conduction-band bottom. That isn't among the levels above, since the state at a charge of −1 misses being stable by 0.07 eV where it comes nearest. In that state, with one unpaired electron and 54% of the atoms' spin on one O, it has 2 Sr at 2.26 Å, 2 O at 2.41 to 2.45 Å and 2 Ba at 2.91 Å. Stiff modes rule the phonons' mean energy, so the Huang–Rhys factor is a lower bound. The hole is taken from its band's edge, though by this method it first traps itself in this crystal, by 0.24 eV, which would lower the zero-phonon line by as much. In our tests in GaN, this method's emission peaks were 0.15 to 0.9 eV too low.", "No run was made at a positive charge, since the search stops where PBEsol shows no level of the defect's own for more holes, so such a state isn't ruled out.", "O₂ is taken as no richer than at 1000 K and 1 bar, and all else is at 0 K. With the Fermi level less than 1.06 eV below the conduction-band bottom its energy is below zero, so it would form until it had pushed the Fermi level back.", "Each charge's spin was chosen at a k-point that splits degenerate levels, and in PBEsol unless another came close there, so a higher one may be the true one. Only its likeliest places were calculated, so a lower one may have been missed. Only the nearest neighbours are listed, so longer bonds may be left out. HSE06 often makes so wide a gap too narrow, by a few tenths of an eV or, in the widest, by over 2 eV, so levels may lie further from one edge or both than is given, and one just inside the true gap may be missed. The edges' error also passes into the formation energies of charged states, and of those with a shallow or localised carrier.", "Another form of this crystal is 4 meV per atom lower, so this one may be unstable to a distortion that this supercell can't hold."], "on_the_method": {"known_error": "This sort of defect wasn't checked systematically, but donors' levels deeper than 0.1 eV were 0.4 eV from measured ones on average, and anion vacancies' 0.6 eV; formation energies were 0.5 eV off for Schottky and Frenkel pairs, nearly all in halides, and a like calculation of neutral oxygen vacancies was 0.8 eV off."}}, "run_times": {"this_property": ["Our DFT code, r²SCAN single point (6 atoms, 72 k-points): 7 s on 4 vCPUs (AMD EPYC).", "Our DFT code, HSE06 single point with band energies (6 atoms, 72 k-points, bands at 1 k-point): 9 s on 16 vCPUs (AMD EPYC).", "Our DFT code, r²SCAN single point with band energies (6 atoms, 243 k-points, bands at 4 k-points): 8 s on 4 vCPUs (AMD EPYC).", "Our DFT code, r²SCAN DFPT Γ-point phonons, permittivity and Born charges with their ground state (6 atoms, 135 k-points, further k-points of its own for the field's response): 19 s on 16 vCPUs (AMD EPYC).", "pydefect, finite-size charge corrections, 8 runs: 2 to 4 s each on 4 vCPUs, summing to 22 s.", "Its runs, timed or not, include those on the perfect crystal, and any on an element, but not those behind its hull of competing phases."]}}